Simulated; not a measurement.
{"formula": "Cs2ZrI2Br4", "space_group": "I4/mmm", "property": "effective masses", "method": {"name": "r²SCAN+rVV10 without spin–orbit coupling or phonons, as the bare bands' conductivity masses, averaged over each edge's carriers at 300 K", "program": "The DFT code and BoltzTraP2 26.3.1", "known_error": "In our tests against HSE06 with spin–orbit coupling, r²SCAN's mean masses were 8% off for the electrons of 12 semiconductors and 13% off for the holes of nine, which were mostly too light."}, "notes": ["A carrier's mass is the harmonic mean over directions.", "The distance to the next band is the least at one k-point, among the states within 0.1 eV of the edge.", "Spin–orbit coupling on its heavy atoms can change the masses markedly.", "Spin–orbit coupling splits a degenerate valence top, and can make the holes' density-of-states mass lighter.", "Coordinates of k are in the reciprocal axes of the conventional cell.", "The remaining notes are on the crystal's structure and ground state.", "The gap of a halide in r²SCAN+rVV10 is typically 25 to 35% too narrow, by our tests.", "With spin–orbit coupling a gap in r²SCAN+rVV10 is usually too narrow, so it needn't be nearer the real one than the gap without."], "structure": {"cell": {"a": 7.865, "c": 11.05}, "sites": [["Cs", "4d", 0, 0.5, 0.25], ["Zr", "2a", 0, 0, 0], ["I", "4e", 0, 0, 0.2602], ["Br", "8h", 0.2362, 0.2362, 0]], "relaxed_in": "r²SCAN+rVV10", "starting_structure": "a calculated one from the Alexandria database"}, "values": {"electron_mass_mₑ": 1.6, "electron_masses_by_direction_mₑ": {"in the ab plane": 2.2, "along c": 1.0}, "electron_density_of_states_mass_mₑ": 4.6, "effective_density_of_conduction_states_at_300_K_per_cm3": 2.5e+20, "conduction_bottom_at": "zone-boundary point k = (0.5, 0.5, 0)", "distance_to_the_next_conduction_band_eV": 0.0, "hole_mass_mₑ": 1.3, "hole_masses_by_direction_mₑ": {"in the ab plane": 1.9, "along c": 0.78}, "hole_density_of_states_mass_mₑ": 2.9, "effective_density_of_valence_states_at_300_K_per_cm3": 1.2e+20, "valence_top_at": "Γ", "distance_to_the_next_valence_band_eV": 0.0}, "ground_state": {"method": "r²SCAN+rVV10", "program": "dft", "energy_above_hull_meV_per_atom": 7, "magnetic_order": "none"}, "notes_on_the_results": {"notes": ["Two bands meet at the valence top, to within 5 meV."]}, "run_times": {"this_property": ["r²SCAN+rVV10 single point with band energies, 2 runs (9 atoms, 3×3×3 k-mesh): 7 s (bands at 1 k-point) and 12 s (bands at 22 k-points) on 4 vCPUs (AMD EPYC).", "r²SCAN+rVV10 single point with band energies, 4 runs (9 atoms, 3×3×3 k-mesh): from 9 s (bands at 248 k-points) to 11 s (bands at 320 k-points) on 16 vCPUs (AMD EPYC), summing to 41 s.", "BoltzTraP2, band interpolation and Boltzmann transport (9 atoms, 8 bands, 360 irreducible k-points): 5 s on 4 vCPUs (Intel Xeon).", "Together these used 13 vCPU-minutes."]}}